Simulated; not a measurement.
{"fragment": "Cp", "formula": "C5H5", "covered_by": "Ni(Cp)*, 4 in the cell, or 2.4 a nm²", "abbreviations": {"Cp": "cyclopentadienyl, C5H5"}, "face": "NiAl(110)", "about": "Part of a network of reactions for the thermal atomic layer deposition of NiAl on itself. The slab was cut from the crystal at rev-vdW-DF2's lattice (a = 2.881 Å), and is 6.2 Å thick, with its lowest 50% of atoms held and Al and Ni outermost. In rev-vdW-DF2 it had the lowest surface energy of 8 endings of 5 low-index faces that aren't polar, each in its smallest cell, at chemical potentials midway between those of the film's equilibria with its two neighbouring solids. In rev-vdW-DF2's tests of this slab with Cl, CO and an adatom, a finer k-mesh than the energies' moved an energy of adsorption by up to 0.02 eV (1.2%), a wider cell (where the site was the same) by 0.01 eV (1.1%), and more held layers by 0.04 eV (2.9%), where the percentages are of those energies' mean size.", "method": "Plane-wave PAW DFT in our DFT code. rev-vdW-DF2 made the structures and vibrations, from starts that learned potentials proposed, and r²SCAN+rVV10, optB88-vdW and RPBE are single points on those structures. optB88-vdW is close kin to rev-vdW-DF2, so their agreement shows little. RPBE has no dispersion, so it binds large fragments too weakly, to the slab and to each other. A star marks what is adsorbed. Energies are electronic, with no zero-point energy unless they say so. PET-MAD ran with D3 dispersion. The slab is Al56Ni56, with its lowest 56 atoms held, in a cell of 1.64 nm² by 22.5 Å, with a dipole correction. Its k-mesh is 2×2 shifted for structures and 3×3 for energies, which are extrapolated from a Gaussian smearing of 0.2 eV. Each energy had a search for lower electronic states. rev-vdW-DF2's also tested for a magnet, and the other methods have spin only where it found one. In a bond or a structure the slab's atoms are marked (s) and the layer's (l), and z is from the slab's highest atom under the layer alone. Atoms count as bonded within 1.22 times the sum of their covalent radii plus 0.1 Å, and hollows of different stacking aren't told apart. Wavenumbers are with the slab held still, so by the reduced mass the stretch of a bond to one of its atoms is too low, by up to about half where that atom is much the lighter. The layer is held still too, so the stretch of a heavy atom's bond to one of its light atoms can be several times too low. The layer's copies are spectators, and whatever the equation names is added to them. Every structure has that same count, which stay whole on the slab but are arranged anew, and its energy is taken against the layer alone, as its own search arranged it, which needn't be the lowest way. What is added can squeeze the spectators into the rest of a small cell, which can cost more than on a wide face at this coverage. Only a metal atom that is added, bare or in a complex, may bond to spectators, and not if one of its ligands is their like. Any other bond to one counts as another species, and so as another step. Whether such a layer would form, or last at a process's temperature, isn't tested here.", "the_layer_alone_in_rev-vdW-DF2": {"copies_by_their_bonds": {"Ni to 2 Al and 2 Ni": 4}}, "known_errors": ["Against 9 binding energies of H, O and small molecules on Ru, Rh and Ir, derived from measurements, the mean absolute error was 0.33 eV (29% of the mean size) in rev-vdW-DF2, 0.49 (43%) in r²SCAN+rVV10, 0.33 (29%) in optB88-vdW and 0.29 (25%) in RPBE. In rev-vdW-DF2, all of them were too strong. RPBE's error is mostly that of NH₃ and two alkanes, which it binds too weakly or not at all. In rev-vdW-DF2, 7 differences between them of over 0.2 eV (0.61 on average) were 25% off, and 100% had the right sign. So rev-vdW-DF2 missed our pass mark (0.2 eV and 25%, with differences under 50% off and 85% right in sign). Trends between faces are barely tested. No measured case had a halogen, a precursor or a large ligand, or was on Mo or a compound.", "That check is of clean faces. Among spectators only two values were checked, water's binding among O on Ru and CO's barrier to burning among O on Rh (with 0.44 of a layer, against the measured 0.5), and the mean absolute error was 0.18 eV (20% of the mean size) in rev-vdW-DF2, 0.33 (37%) in r²SCAN+rVV10, 0.18 (21%) in optB88-vdW and 0.27 (30%) in RPBE. These are too few for a pass.", "A lower arrangement may exist. A fragment that is no step's reactant has seldom had such a start.", "Of 161 random states and tops on covered faces, a search twice as long from another seed found one lower by over 0.1 eV for 29 (18%), by 1.12 eV at most, and only a higher one for 25. It found one for 1 of the 2 that had none.", "In 14 random cases with no spin in the narrower cells, VASP's r²SCAN+rVV10 gave the saddles' heights over their two ends within 0.008 eV of this program's on average (1.0% of their mean size), and 0.04 eV at worst."], "search": "The learned potential PET-MAD relaxed 56 starts, and then 32 changes to the lowest. Some were set aside, as it broke up (1 start). Another learned potential relaxed the lowest again. DFT relaxed 4 of the proposed structures.", "reaction": "5 CH4(g) → (Cp)* + 7.5 H2(g)", "its_energy_eV": {"covered": {"rev-vdW-DF2": 5.89, "r²SCAN+rVV10": 6.41, "optB88-vdW": 5.95, "RPBE": 8.33, "range": "2.44 eV, 37% of their mean size (0.52 eV without RPBE)", "signs": "agree"}, "clean": {"rev-vdW-DF2": 5.38, "r²SCAN+rVV10": 5.9, "optB88-vdW": 5.48, "RPBE": 7.09}}, "rise_from_the_clean_face_eV": {"rev-vdW-DF2": 0.51, "r²SCAN+rVV10": 0.51, "optB88-vdW": 0.47, "RPBE": 1.24, "range": "0.77 eV, 113% of their mean size (0.04 eV without RPBE)", "signs": "agree"}, "in_rev-vdW-DF2": {"bonded": "C to 1 Ni (×3); C to 1 Al and 1 Ni; C to 1 Al", "bonded_on_the_clean_face": "C to 1 Ni (×2); C to 1 Al; C to 1 Al and 1 Ni (×2)", "bonds_to_the_slab_Å": {"C1–Ni(s)": [2.26], "C3–Ni(s)": [2.12], "C5–Ni(s)": [2.26], "C5–Al(s)": [2.33], "C7–Ni(s)": [2.09], "C9–Al(s)": [2.16]}, "own_bonds_Å": {"C1–C3": 1.43, "C3–C5": 1.48, "C5–C7": 1.44, "C1–C9": 1.45, "C7–C9": 1.46}, "bader_charge_e": -0.94, "bader_charges_e": {"C1": -0.14, "C3": -0.19, "C5": -0.36, "C7": -0.13, "C9": -0.41}, "work_function_eV": {"the_layer_alone": 4.28, "with_it": 4.16}, "wavenumbers_cm-1": "123 137 144 226 275 304 563 573 647 737 753 776 786 859 883 937 951 993 1031 1038 1216 1272 1290 1335 1355 3035 3075 3103 3118 3132", "to_the_nearest_spectators_Å": ["H8–H(l) 1.92", "H6–H(l) 2.02", "H2–H(l) 2.06"], "structure_Å": "C1 0.00 0.00 1.84; H2 -0.46 -0.93 2.17; C3 -0.68 1.25 1.71; H4 -1.68 1.45 2.10; C5 0.36 2.30 1.65; H6 0.19 3.31 2.01; C7 1.65 1.66 1.79; H8 2.51 2.18 2.19; C9 1.43 0.22 1.90; H10 2.11 -0.45 2.43; Ni(s) -0.80 0.42 -0.23; Al(s) -0.72 3.03 -0.27; Ni(s) 1.65 2.29 -0.21; Al(s) 1.72 -0.43 -0.14; H(l) 3.60 1.38 3.54; H(l) 0.21 4.30 3.78; H(l) -2.22 -0.52 3.16"}, "notes": ["Some of the clean face's values are from a cell of another width."], "run_times": ["a search for a fragment's layers with the learned potential PET-MAD (200 atoms): 2,827 s on 16 vCPUs (AMD EPYC).", "anneals by molecular dynamics, and relaxations with a learned potential, and not DFT (156 atoms): 114 s on one shared H100.", "relaxations with a learned potential, and not DFT, 2 runs (156 to 166 atoms): 2 s each on one shared H100.", "rev-vdW-DF2 relaxation of a slab in our DFT code, 8 runs (156 to 166 atoms): 275 to 826 s each on 16 vCPUs (AMD EPYC, Intel Xeon).", "rev-vdW-DF2 single point on a slab in our DFT code, with a search for lower electronic states, 4 runs (156 to 166 atoms): 209 to 430 s each on 16 vCPUs (AMD EPYC, Intel Xeon).", "a search for a fragment's poses with the learned potential PET-MAD (122 atoms): 549 s on 16 vCPUs (AMD EPYC).", "a search for a fragment's poses among spectators with the learned potential PET-MAD (166 atoms): 688 s on 16 vCPUs (AMD EPYC).", "r²SCAN+rVV10 single point on a slab in our DFT code, with a search for lower electronic states, 2 runs (156 to 166 atoms): 313 to 598 s each on 16 vCPUs (Intel Xeon).", "optB88-vdW single point on a slab in our DFT code, with a search for lower electronic states, 2 runs (156 to 166 atoms): 99 to 238 s each on 16 vCPUs (Intel Xeon).", "RPBE single point on a slab in our DFT code, with a search for lower electronic states, 2 runs (156 to 166 atoms): 66 to 121 s each on 16 vCPUs (AMD EPYC, Intel Xeon).", "rev-vdW-DF2 force constants of an adsorbate by finite differences in our DFT code, 2 runs (166 atoms): 928 to 1,107 s each on 16 vCPUs (AMD EPYC, Intel Xeon)."]}